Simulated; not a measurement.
{"formula": "Y2P4O13", "space_group": "C222_1", "property": "surface energy and band edges", "of": {"face": "(1 0 0)", "termination": "half a plane of O, with 2 O at 0.55 Å beneath it as cut"}, "method": {"name": "r²SCAN on a slab, with HSE06 for the band edges that are marked so", "program": "dft", "known_error": "In our tests on ten faces, ionisation energies were on average 0.4 eV off in HSE06 and 0.8 in r²SCAN, and up to 1.1 and 1.7 too low (MgO), and seven faces' affinities 0.3 and 0.4 eV off on average, and up to 0.9 and 1.2; the surface energy is untested."}, "notes": ["The cut parts groups that share a corner in the crystal, and leaves the bridging O on only one of them. Such a face may bond again in a way that wasn't found, and lie much lower.", "The band edges are the crystal's own, and leave out the face's states in the gap.", "The cut leaves half of one plane on each side, and a face that ends in a whole plane can have very different values.", "The cut breaks 5.4 Y–O (2.34 to 2.35 Å) and 1.3 P–O (1.58 Å) bonds per nm², for the two new faces together.", "The slab is bare and stoichiometric. A learned potential (PET-OMat) chose its cut and starting positions, from which r²SCAN relaxed it, with its middle held. A reconstruction may have been missed.", "The remaining notes are on the crystal's structure and ground state.", "The gap in r²SCAN is typically 20 to 30% too narrow, by our tests."], "caution": "Some of these results are doubtful; see the notes after them.", "structure": {"cell": {"a": 7.041, "b": 17.35, "c": 8.588}, "sites": [["Y", "8c", 0.2502, 0.1465, 0.1467], ["P", "8c", 0.2138, 0.4359, 0.2737], ["P", "8c", 0.2407, 0.1594, 0.5008], ["O", "4b", 0, 0.4109, 0.25], ["O", "8c", 0.0789, 0.3518, 0.9032], ["O", "8c", 0.0787, 0.1574, 0.3828], ["O", "8c", 0.2044, 0.0837, 0.6062], ["O", "8c", 0.2092, 0.1162, 0.8962], ["O", "8c", 0.2336, 0.4797, 0.7017], ["O", "8c", 0.244, 0.2278, 0.6067]], "relaxed_in": "r²SCAN", "starting_structure": "a calculated one from the Materials Project", "slab": {"atoms": 190, "thickness_A": 17.6, "surface_cell": {"a": 8.59, "b": 17.35, "gamma": 90.0}}}, "values": {"surface_energy_J_per_m2": 0.73, "ionisation_energy_eV": 8.81, "electron_affinity_eV": 2.38, "ionisation_energy_hse06_eV": 9.68, "electron_affinity_hse06_eV": 2.07, "gap_at_face_eV": 2.27, "filled_surface_states_above_valence_top_eV": 2.08, "empty_surface_states_below_conduction_bottom_eV": 2.08, "tensile_surface_stress_averaged_over_directions_N_per_m": 0.7, "outer_atoms_move_out_from_slab_middle_A": {"O": 0.35}}, "ground_state": {"method": "r²SCAN", "program": "dft", "energy_above_hull_meV_per_atom": 7, "magnetic_order": "none"}, "notes_on_the_results": {"notes": ["The face's states suggest that broken P–O bonds are left dangling, and a face that rebonds can have a far lower energy and other band edges.", "The gap is wider than any in our tests, so the band edges may be off by more than in those.", "Another cut of this face gives 0.7 J/m².", "The remaining notes are on the crystal's structure and ground state.", "Learned potentials relaxed some other structures of this formula and put them higher, and DFT didn't calculate them, so one may still be lower."]}, "run_times": {"this_property": ["The learned potential PET-OMat, first guess at the structure, which DFT may not use (38 atoms): 12 s on 4 vCPUs (AMD EPYC).", "The learned potential PET-OMat, screening and relaxations of candidate slabs, 4 runs: from 2.8 min (at most 128 atoms, 1 face) to 19 min (at most 128 atoms, 11 faces) on 16 vCPUs (AMD EPYC), summing to 37 min.", "r²SCAN relaxation in a fixed cell, 9 runs (cell with vacuum): from 50 s (114 atoms, 6 k-points, 7 steps) to 3.4 min (190 atoms, 2 k-points, 8 steps) on 16 vCPUs (Intel Xeon), summing to 15 min.", "r²SCAN single point, 14 runs: from 14 s (76 atoms, 4 k-points, cell with vacuum) to 3.4 min (190 atoms, 6 k-points, cell with vacuum) on 16 vCPUs (Intel Xeon), summing to 15 min.", "r²SCAN single point, 2 runs (38 atoms): 41 s (3×3×3 k-mesh) and 61 s (36 k-points) on 4 vCPUs (Intel Xeon).", "r²SCAN single point with band energies, 4 runs (cell with vacuum): from 1.7 min (114 atoms, 9 k-points, bands at 16 k-points) to 13 min (190 atoms, 6 k-points, bands at 14 k-points) on 16 vCPUs (Intel Xeon), summing to 23 min.", "r²SCAN single point with band energies (38 atoms, 3×3×3 k-mesh, bands at 1 k-point): 45 s on 4 vCPUs (Intel Xeon).", "HSE06 single point with band energies (38 atoms, 3×3×3 k-mesh, bands at 2 k-points): 68 s on 16 vCPUs (AMD EPYC).", "HSE06 single point, 4 runs (cell with vacuum): from 1.8 min (76 atoms, 4 k-points) to 3.7 min (114 atoms, 2 k-points) on 16 vCPUs (Intel Xeon), summing to 12 min.", "Together these used 28 vCPU-hours.", "These runs were for 5 cuts of its faces together."]}}